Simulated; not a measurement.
{"formula": "Ge2AsTe4", "space_group": "C2/m", "property": "surface energy and work function", "of": {"face": "(0 0 1)", "terminations": ["Ge, with Te at 1.11 Å beneath it as cut", "Te, with As at 0.27 Å beneath it as cut"]}, "method": {"name": "r²SCAN+rVV10 on a slab", "program": "dft", "known_error": "In our r²SCAN tests, work functions were 0.2 eV too low on average and up to 0.7 (37 faces of 16 crystals), and five elements' mean surface energies within 21% of measurement; compounds' are untested."}, "notes": ["The surface stress is rough: in our test on one face of a metal, it went from 0.8 to 1.9 N/m with the mesh and the thickness.", "The cut breaks 9.7 Ge–Te (3.03 Å) and 3.2 As–Te (2.92 Å) bonds per nm², for the two new faces together.", "The slab's two sides differ, so its energy and stress are their means, and any pair of numbers is in the order of the terminations.", "The slab is bare and stoichiometric. A learned potential (PET-OMat) chose its cut and starting positions, from which r²SCAN+rVV10 relaxed it, with its middle held. A reconstruction may have been missed, and no other thickness was tried.", "The values leave out spin–orbit coupling."], "caution": "Some of these results are doubtful; see the notes after them.", "structure": {"cell": {"a": 15.563, "b": 3.984, "c": 7.045, "beta": 116.33}, "sites": [["Ge", "4i", 0.2548, 0, 0.2811], ["As", "2a", 0, 0, 0], ["Te", "4i", 0.1231, 0, 0.4567], ["Te", "4i", 0.3758, 0, 0.0424]], "relaxed_in": "r²SCAN+rVV10", "starting_structure": "a calculated one from the Alexandria database", "slab": {"atoms": 21, "thickness_A": 18.9, "surface_cell": {"a": 3.98, "b": 8.03, "gamma": 75.6}}}, "values": {"mean_surface_energy_J_per_m2": 0.33, "work_function_eV": [4.76, 5.08], "mean_tensile_surface_stress_averaged_over_directions_N_per_m": 0.5, "outer_atoms_move_out_from_slab_middle_A": [{"Ge": -0.06}, {"Te": -0.14}]}, "ground_state": {"method": "r²SCAN+rVV10", "program": "dft", "energy_above_hull_meV_per_atom": 81, "magnetic_order": "none"}, "notes_on_the_results": {"notes": ["The atoms of so soft a crystal can stay where the learned potential left them, with forces under the limit, so the outer atoms' moves are unsure.", "Another cut of this face gives 0.36 J/m²."]}, "run_times": {"this_property": ["The learned potential PET-OMat, first guess at the structure, which DFT may not use (7 atoms): 8 s on 4 vCPUs (Intel Xeon).", "The learned potential PET-OMat, screening and relaxations of candidate slabs, 3 runs (at most 112 atoms): from 42 s (1 face) to 4.3 min (16 faces) on 16 vCPUs, summing to 6.3 min.", "r²SCAN+rVV10 relaxation in a fixed cell, 4 runs (cell with vacuum): from 49 s (28 atoms, 30 k-points, 5 steps) to 72 s (21 atoms, 50 k-points, 8 steps) on 16 vCPUs (AMD EPYC), summing to 4.1 min.", "r²SCAN+rVV10 single point, 7 runs: from 21 s (7 atoms, 1,078 k-points) to 63 s (14 atoms, 560 k-points) on 16 vCPUs (AMD EPYC), summing to 5.2 min.", "Together these used 4.1 vCPU-hours.", "These runs were for 4 cuts of its faces together."]}}